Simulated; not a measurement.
{"film": "Mo", "face": "Mo(110)", "precursor": "MoBr4", "co_reactants": ["CH3CH2OH"], "about": "A calculated cycle of thermal atomic layer deposition (ALD), in growth on one face of the film itself, so it says nothing of nucleation on another material. Its values are calculated, and use a measurement only where they say so. The precursor and the process may never have been tried, and volatility wasn't calculated. * marks an adsorbed species, (g) a gas and (s) a solid. Formulas show which atoms are joined, and no multiple bonds.", "caveat": "In rev-vdW-DF2's tests of this slab with Cl, CO and an adatom, a finer k-mesh than the energies' moved an energy of adsorption by up to 0.03 eV (1.5%), a wider cell (where the site was the same) by 0.02 eV (0.8%), and more held layers by 0.02 eV (0.9%), where the percentages are of those energies' mean size.", "series": ["Thermal ALD on Mo(110) with CH3CH2OH, in which the metal's precursor changes", "Thermal ALD on Mo(110) from MoBr4, in which the co-reactant changes", "Thermal ALD from MoBr4 and CH3CH2OH, in which the film or its face changes"], "conditions": "MoBr4 at 10 Pa for 2 s, then CH3CH2OH at 100 Pa for 10 s, each followed by 5 s in vacuum.", "method": {"slab": "The slab was cut from the crystal at rev-vdW-DF2's lattice (a = 3.149 Å), and is 6.7 Å thick, with its lowest 50% of atoms held.", "dft": "Plane-wave PAW DFT in our DFT code. Each adsorbed fragment and each step was calculated alone on a slab about 11 to 14 Å wide. Learned potentials proposed poses and paths, and rev-vdW-DF2 gave the structures and the adsorbates' harmonic vibrations. r²SCAN+rVV10, optB88-vdW and RPBE are single points on those. optB88-vdW is close kin to rev-vdW-DF2, so their agreement shows little. RPBE has no dispersion, and can leave a molecule unbound on those structures, which acts as a false barrier to its landing, so its kinetics means little for bulky precursors.", "network": "The steps were listed by rule: the loss of each ligand, the scissions of small fragments, chosen transfers of H and of ligands, and the ways to volatile products. A step outside that list may be faster. A metal complex or silane that any of our cycles doses is taken only in the pose in which it lands, even where a step makes it on the face. Some have a form that is lower by 0.2 to about 2 eV, so such a step can be far too slow. A larger ligand breaks down only by the one or two routes that a rough search with the learned potential PET-MAD found easiest, and takes H in one order. That choice matters: for one Ru precursor, adding other cycles' carbon fragments cut the growth 7 to 600 times, and the precursor's own deposition thousands of times.", "rates": "Harmonic transition-state theory, on the adsorbates' own modes less a saddle's lowest, with those under 50 cm⁻¹ raised to that, and ideal gases with their full entropy. There's no tunnelling, and equivalent paths count once. Diffusion and a molecule's landing in its adsorbed state are assumed to have no barrier. An atom joins or leaves a solid, with no barrier, as a bare adatom. On a flat face a lone one usually lies well above the solid, so the last ligand may leave more easily at a real step or island. A metal atom can also do so with one of the face's O, as at a kink, and in a further run with one halogen. Either can give etching, which may or may not be real. Where DFT's layers of a compound film's own elements, or of Al or Zn, gather into islands, atoms also pass straight between those and the solids, which can speed etching as well as growth, though a step's values are a lone adatom's. Other atoms first have to leave theirs.", "simulation": "Our own mean-field rate equations, with 15 sites a nm² and nothing fitted to measurements, ran from the clean face for up to 100 cycles. Residues can go on building up for thousands, so even a growth that isn't marked as still changing may later fall, or stop. By-products never return, one with a metal, Si or B but no C or H leaves no faster than its vapour pressure in that functional allows (where it isn't also a reactant, and the calculated solids and 100 Pa of O2 can make it up; RPBE's is often many powers of ten above the others', and can give false etching), and the face keeps its structure. In a cycle, residues stay on top and block the face, and a solid that their chemical potentials favour is only noted. The precursor was also run by itself, on the steps that all its cycles on this face share, and once more with its metal's carbides, nitrides, oxides and phosphides free to grow and one atomic layer of the film within reach. Any carbon of its own can also become graphite, with no barrier, in a third such run, and in no other. In those three its own O, and its N except on a nitride, are crowded as its other fragments are. No other solid has a surface of its own, so the model can miss the growth of an oxide that ends a real window. The cycles ended sooner only where they repeated exactly, or were very slow to integrate. Any others are marked as still changing if their deposit varied by over 5% plus 0.005 atoms a nm² in the last 30, unless they swing. A swing's mean can depend on the time steps. Bare foreign adatoms that are under 1e-20 a site name no solid, unless the face also holds islands of them, or bare carbon chains.", "crowding": "A fragment's binding weakens as in DFT's layers of it, or of one with the same two or more atoms other than H, and steeply beyond the densest, which a small cell can make too sharp for a large ligand. Any other, and NH3, is raised by the layer's spreading pressure times its van der Waals footprint, and if it's volatile by at most its binding. Any attraction in DFT's layers is left out, unless single atoms gather into islands. A gas with a calculated vapour pressure counts as volatile above 1e-4 Pa, a sharp switch that can itself start or stop the growth. Only this cycle's own layers lend their curves, so another cycle on this face may crowd the same fragment differently. A molecule that may lie on top of the layer takes almost no room, so one that evaporates slowly can pile up past a layer. A metal complex's saddle is raised as its reactants are, and any other by the mean of its two sides. There are no hydrogen bonds between unlike species, so NH3 and H2O are hindered too much. In 5678 of our rev-vdW-DF2 calculations of a fragment or a saddle in a layer of another, made after this rule was chosen, the mean rise was 0.52 eV, and 0.80 eV by this rule, whose mean error was 0.50 eV (77% of the rises' mean size). 40% of those layers were of O, CO, Cl or F, and 75% on pure metals. A full layer can jam, since a step's products need their whole size in it, which can give a false lack of growth. Growth can be very sensitive to those sizes: making one residue 7% smaller cut one cycle's a hundredfold, and giving fragments that differ only in H their own sizes, in place of one, moved some onsets by over 200 K, in several functionals alike. The model also assumes that H crowds only H, that bare metal atoms crowd only each other, that a co-reactant's own O, N, halogen, Si, B, Al or Zn species crowd only each other (but for O beside a halide or oxide precursor), and that all the rest crowd each other. In DFT's layers those groups do crowd each other. The assumption stands in for a real layer's defects and for reactions on top of it, so the groups' amounts can add up to more than a real face holds. One further run has a single group. Where a layer was calculated in two cells, and its lone fragment binds more strongly in the wider one than in the narrower, that gain is left out, as is any smaller repulsion."}, "checks_against_measurements": ["This model missed our pass mark against published processes (70% of each outcome right, and temperatures within 50 K, better than guessing their median and 75% in order). So did an earlier version, whose cases guided its changes. It ran at its own doses, on flat faces, and is fitted to no case, but wasn't built blind to any. Growth counted, self-limited or not, at any temperature that the paper tried, unless one foreign solid stayed favoured. The figures are rev-vdW-DF2's. Its new cases are too few for a pass. Of 6 processes that grew the metal, it grew it in 3, but all of those are just old cases with one more dose. In 6 that grew an oxide or a nitride, it grew no metal, but nothing else either. For 7 precursors, its temperatures of decomposition were a mean 219 K from the published ones (42% of the absolute temperature; +162 K with its sign), or 120 K (23%; +40 K) if their carbon can become graphite, against 85 K for guessing their median. Many of the published ones are only upper bounds, and one is disputed. On the old cases, which are no test of the changes, it grew the metal in 19 of the 24 that did (RPBE in 4, and rev-vdW-DF2 in 2 if every adsorbate crowds every other), and wrongly in 3 of the 11 that didn't. It was off by 78 K (16%; +58 K) in 18 lowest reported temperatures of growth, against 47 K for guessing, and by 267 K (50%; +255 K) in 8 of decomposition, or 126 K (24%; +37 K) with graphite, against 86 K. Temperatures outside 50 to 650 °C count as those ends, and without graphite 9 of the 15 precursors didn't decompose below 650 °C. Most of the processes that grew the metal burn the ligands of Ru, Rh or Ir, and none confirms the model's growth from a chloride, or of a silicide or an aluminide.", "Against the tabulated enthalpies of 26 whole reactions of 12 precursors (halides, carbonyls and RuO₄), for each molecule of precursor, the mean absolute error was 1.57 eV (47% of the mean size) in rev-vdW-DF2, 1.59 (47%) in r²SCAN+rVV10, 1.94 (57%) in optB88-vdW and 1.76 (52%) in RPBE. Every one was too far uphill in every method, so the methods' spread doesn't show this error. VASP repeated three of them in all but RPBE, and was a further 0.05 to 0.36 eV uphill (2% to 13% of the error). In rev-vdW-DF2, 93 differences between them of over 0.3 eV (5.1 on average) were 15% off, and 95% had the right sign. So rev-vdW-DF2 missed our pass mark (0.5 eV and 15%). For 3 that burn two precursors' ligands, the mean absolute error was 5.53 eV (8.9% of the mean size) in rev-vdW-DF2, 4.46 (7.1%) in r²SCAN+rVV10, 5.67 (9.1%) in optB88-vdW and 4.88 (7.8%) in RPBE. So rev-vdW-DF2 missed our pass mark (the same).", "Against 15 barriers of small molecules on Ru, Rh, Ir and NiAl, derived from measurements (three are those of functionals that match molecular beams, one of them RPBE), the mean absolute error was 0.41 eV (46% of the mean size) in rev-vdW-DF2, 0.50 (55%) in r²SCAN+rVV10, 0.35 (39%) in optB88-vdW and 0.16 (18%) in RPBE. On average rev-vdW-DF2 put the 7 from the gas 0.56 eV (77%) too low, the 5 splittings on the surface 0.29 eV (31%) too low and the 3 recombinations 0.28 eV (22%) too high. In rev-vdW-DF2, 29 differences between them of over 0.2 eV (0.87 on average) were 58% off, and 86% had the right sign. So rev-vdW-DF2 missed our pass mark (0.2 eV and 25%, with differences under 50% off and 85% right in sign). RPBE met it. Trends between faces are barely tested. No measured case had a halogen, a precursor or a large ligand, or was on Mo or a silicide.", "Against 9 binding energies of H, O and small molecules on Ru, Rh and Ir, derived from measurements, the mean absolute error was 0.33 eV (29% of the mean size) in rev-vdW-DF2, 0.49 (43%) in r²SCAN+rVV10, 0.33 (29%) in optB88-vdW and 0.29 (25%) in RPBE. In rev-vdW-DF2, all of them were too strong. RPBE's error is mostly that of NH₃ and two alkanes, which it binds too weakly or not at all. In rev-vdW-DF2, 7 differences between them of over 0.2 eV (0.61 on average) were 25% off, and 100% had the right sign. So rev-vdW-DF2 missed our pass mark (0.2 eV and 25%, with differences under 50% off and 85% right in sign). Trends between faces are barely tested. No measured case had a halogen, a precursor or a large ligand, or was on Mo or a compound."], "this_network": {"fragments": 57, "steps": {"with a saddle": 81, "with no saddle on their lowest proposed path": 3, "with an estimated top": 6, "dropped, since a fragment of theirs falls apart by itself": 2}, "layers": 11}, "how_steps_are_given": "Each functional's list is the reaction energy and the barrier (electronic, in eV), and log10 of the rate constant per second at 200, 300 and 400 °C. All are for the bare face, and count from reactants that lie apart, so crowding changes them. A rate is the constant times each reactant's coverage, and a landing's is for one site at its dose's pressure. The bonds and the prefactor are rev-vdW-DF2's, and the prefactor goes with the electronic barrier at 300 °C. The lists of fastest steps rank only scissions, chosen transfers and desorption, and not additions or most other reverse steps, which may be faster.", "cycle": {"simulation": "rev-vdW-DF2's at 400 °C", "outcome": "no growth of Mo, with solid C favoured", "route": "A closed route for one unit of film, which doesn't run at any useful rate. It's pieced together from the commonest steps in any of that simulation's cycles, with a preference for taking up a co-reactant and for ordinary by-products.", "net": {"reaction": "MoBr4(g) + 2 CH3CH2OH(g) → Mo(s) + 2 CH3CHO(g) + 4 HBr(g)", "electronic energy, and free energy at 200, 300 and 400 °C with each gas at 1 bar, in eV": {"rev-vdW-DF2": [2.58, 0.12, -0.28, -0.67], "r²SCAN+rVV10": [3.28, 0.82, 0.42, 0.02], "optB88-vdW": [2.85, 0.38, -0.02, -0.41], "RPBE": [2.59, 0.12, -0.27, -0.67]}, "agreement": "The functionals disagree on the sign at 300 °C, where they differ by up to 0.70 eV, or 283% of its mean size.", "by_other_methods": {"about": "Enthalpy at 298 K, partly from measurement. The gases and the solid's free atoms are in each method, in Gaussians, with rev-vdW-DF2's vibrations. The atoms condense by their elements' measured enthalpies of sublimation (CRC Handbook, 2000), and a compound forms from its elements in rev-vdW-DF2. It has no spin–orbit coupling, whose lowering of a heavy atom would put deposition further downhill. No rate or simulation uses it. Against the tabulated enthalpies of 12 reductions of gaseous halides and oxides by H₂, the mean absolute error was 0.46 eV (20% of the mean size) in ωB97M-V, 0.55 (23%) in ωB97M(2) and 0.35 (15%) in CCSD(T). So ωB97M-V missed our pass mark (0.5 eV and 15%). On the 26 reactions by which the slabs' methods were checked, the mean absolute error was 0.72 eV (21% of the mean size) in ωB97M-V, 0.85 (25%) in ωB97M(2) and 0.32 (9.4%) in CCSD(T). On the 3 that burn ligands, the mean absolute error was 1.68 eV (2.7% of the mean size) in ωB97M-V, 1.68 (2.7%) in ωB97M(2) and 0.32 (2.1%) in CCSD(T) (on the 1 that gave a value). No scored case had Rh or Ir.", "enthalpy_at_25_°C_eV": {"CCSD(T)": 1.31, "ωB97M-V": 1.18, "ωB97M(2)": 1.63}}}, "doses": [{"dose": "MoBr4", "sum": "MoBr4(g) → Mo(s) + 4 Br*", "steps": [{"step": "MoBr4(g) → MoBr4*", "rev-vdW-DF2": [-6.38, 0.0, 3.6, 3.6, 3.5], "r²SCAN+rVV10": [-6.63, 0.0, 3.6, 3.6, 3.5], "optB88-vdW": [-6.23, 0.0, 3.6, 3.6, 3.5], "RPBE": [-4.08, 0.0, 3.6, 3.6, 3.5]}, {"step": "MoBr4* → MoBr2* + 2 Br*, with no saddle by assumption", "note": "Many starts of MoBr4* fell apart as they relaxed on the learned potential PET-MAD, so the simulation lets it split and rejoin with no saddle, beside any path that has one. DFT didn't test that.", "reaction_energy_eV": {"rev-vdW-DF2": -0.76, "r²SCAN+rVV10": -0.69, "optB88-vdW": -0.8, "RPBE": -1.07}}, {"step": "MoBr2* → MoBr* + Br*", "rev-vdW-DF2": [-0.09, 0.23, 10.0, 10.5, 10.8], "r²SCAN+rVV10": [-0.15, 0.16, 10.8, 11.1, 11.3], "optB88-vdW": [-0.06, 0.29, 9.4, 9.9, 10.3], "RPBE": [-0.02, 0.43, 7.9, 8.7, 9.3], "bonds_at_the_saddle": "Mo–Br 3.33 Å", "log10_prefactor": 12.5}, {"step": "MoBr* → Mo* + Br*", "note": "Its lowest proposed path had no saddle. Any further barrier is the height of a pose on that path over the lowest one.", "rev-vdW-DF2": [-0.31, 0.0, 13.0, 13.1, 13.1], "r²SCAN+rVV10": [-0.32, 0.0, 13.0, 13.1, 13.1], "optB88-vdW": [-0.29, 0.0, 13.0, 13.1, 13.1], "RPBE": [-0.22, 0.0, 12.9, 12.8, 12.7], "log10_prefactor": 13.1}, {"step": "Mo* → Mo(s)", "reaction_energy_eV": {"rev-vdW-DF2": -1.12, "r²SCAN+rVV10": -1.18, "optB88-vdW": -1.03, "RPBE": -0.99}}]}, {"dose": "CH3CH2OH", "sum": "2 CH3CH2OH(g) + 4 Br* → 2 CH3CHO(g) + 4 HBr(g)", "steps": [{"step": "CH3CH2OH(g) → CH3CH2OH*", "times": "2", "rev-vdW-DF2": [-0.92, 0.0, 5.1, 5.0, 5.0], "r²SCAN+rVV10": [-1.08, 0.0, 5.1, 5.0, 5.0], "optB88-vdW": [-0.96, 0.0, 5.1, 5.0, 5.0], "RPBE": [-0.14, 0.0, 2.3, 2.2, 2.2]}, {"step": "CH3CH2OH* → CH3CH2O* + H*", "times": "2", "rev-vdW-DF2": [-1.61, 0.24, 12.0, 12.2, 12.3], "r²SCAN+rVV10": [-1.72, 0.26, 11.8, 12.0, 12.2], "optB88-vdW": [-1.63, 0.26, 11.7, 12.0, 12.1], "RPBE": [-1.41, 0.29, 11.5, 11.7, 11.9], "bonds_at_the_saddle": "O–H 1.19 Å", "log10_prefactor": 14.3}, {"step": "CH3CH2O* → CH3CHO* + H*", "times": "2", "rev-vdW-DF2": [-0.13, 0.8, 5.9, 7.1, 8.0], "r²SCAN+rVV10": [-0.21, 0.82, 5.8, 7.0, 7.9], "optB88-vdW": [-0.01, 0.89, 4.9, 6.3, 7.3], "RPBE": [0.03, 0.93, 4.6, 6.0, 7.0], "bonds_at_the_saddle": "C–H 1.56 Å", "log10_prefactor": 14.2}, {"step": "CH3CHO* → CH3CHO(g)", "times": "2", "rev-vdW-DF2": [2.13, 2.13, -4.5, -0.7, 2.0], "r²SCAN+rVV10": [2.4, 2.4, -7.4, -3.1, 0.0], "optB88-vdW": [2.1, 2.1, -4.2, -0.4, 2.3], "RPBE": [1.13, 1.13, 6.1, 8.1, 9.5], "log10_prefactor": 18.1}, {"step": "Br* + H* → HBr*", "times": "4", "rev-vdW-DF2": [2.56, 2.64, -13.7, -8.8, -5.3], "r²SCAN+rVV10": [2.78, 2.86, -16.1, -10.8, -7.0], "optB88-vdW": [2.56, 2.62, -13.5, -8.6, -5.2], "RPBE": [2.48, 2.48, -12.5, -7.8, -4.5], "bonds_at_the_saddle": "Br–H 1.47 Å", "log10_prefactor": 14.4}, {"step": "HBr* → HBr(g)", "times": "4", "rev-vdW-DF2": [0.52, 0.52, 9.7, 10.5, 11.1], "r²SCAN+rVV10": [0.58, 0.58, 9.0, 9.9, 10.6], "optB88-vdW": [0.5, 0.5, 9.8, 10.6, 11.2], "RPBE": [-0.05, 0.0, 13.0, 13.1, 13.1], "log10_prefactor": 15.1}]}]}, "competing_reactions": {"fastest_steps_of_each_reactant_and_ligand": {"MoBr4*": [{"step": "MoBr4* → MoBr2* + 2 Br*, with no saddle by assumption", "values": "as above"}, {"step": "MoBr4* → MoBr* + 3 Br*", "note": "Its top isn't a converged saddle, but is held where a learned potential's was. In DFT further bonds parted beyond its top. No minimum was found for MoBr3*, whose pieces stand for it.", "rev-vdW-DF2": [-0.85, 0.0, 12.1, 12.1, 12.1], "r²SCAN+rVV10": [-0.84, 0.0, 12.2, 12.1, 12.1], "optB88-vdW": [-0.86, 0.0, 12.1, 12.1, 12.1], "RPBE": [-1.09, 0.0, 12.1, 12.1, 12.1], "log10_prefactor": 12.1}, {"step": "MoBr4* → MoBr4(g)", "rev-vdW-DF2": [6.38, 6.38, -49.0, -37.4, -29.2], "r²SCAN+rVV10": [6.63, 6.63, -51.6, -39.5, -31.0], "optB88-vdW": [6.23, 6.23, -47.4, -36.1, -28.1], "RPBE": [4.08, 4.08, -24.5, -17.1, -12.0], "log10_prefactor": 18.7}], "CH3CH2OH*": [{"step": "CH3CH2OH* → CH3CH2O* + H*", "values": "as above"}, {"step": "CH3CH2OH* → CH3CH2OH(g)", "rev-vdW-DF2": [0.92, 0.92, 7.4, 9.0, 10.1], "r²SCAN+rVV10": [1.08, 1.08, 5.8, 7.7, 8.9], "optB88-vdW": [0.96, 0.96, 7.0, 8.7, 9.8], "RPBE": [0.14, 0.14, 13.0, 13.1, 13.1], "log10_prefactor": 17.1}, {"step": "CH3CH2OH* → CH3CHOH* + H*", "rev-vdW-DF2": [-0.47, 0.66, 7.1, 8.1, 8.8], "r²SCAN+rVV10": [-0.54, 0.69, 6.8, 7.8, 8.5], "optB88-vdW": [-0.39, 0.74, 6.3, 7.4, 8.2], "RPBE": [-0.23, 0.78, 5.8, 7.0, 7.8], "bonds_at_the_saddle": "C–H 1.49 Å", "log10_prefactor": 13.9}]}, "the_precursor_alone": {"about": "One dose and purge of the precursor on the clean face at 400 °C, in rev-vdW-DF2's simulation.", "gases_given_off_less_taken_up_per_nm2": {"MoBr4(g)": -1.8, "Br2(g)": 0.088}, "left_on_each_nm2": {"Br*": 7.2}, "one_of_its_routes": "MoBr4(g) → Mo(s) + 4 Br*", "steps": [{"step": "MoBr4(g) → MoBr4*", "values": "as above"}, {"step": "MoBr4* → MoBr2* + 2 Br*, with no saddle by assumption", "values": "as above"}, {"step": "MoBr2* → MoBr* + Br*", "values": "as above"}, {"step": "MoBr* → Mo* + Br*", "values": "as above"}, {"step": "Mo* → Mo(s)", "values": "as above"}]}, "by_thermodynamics": {"about": "Each reactant's most favourable overall reaction by itself or with the film, whatever its rate, among the calculated solids and this network's gases, by rev-vdW-DF2's free energy at 300 °C.", "MoBr4": {"reaction": "Mo(s) + MoBr4(g) → 2 MoBr2(s)", "electronic energy, and free energy at 200, 300 and 400 °C with each gas at 1 bar, in eV": {"rev-vdW-DF2": [-2.62, -1.41, -1.17, -0.94], "r²SCAN+rVV10": [-2.61, -1.39, -1.16, -0.92], "optB88-vdW": [-2.76, -1.55, -1.31, -1.08], "RPBE": [-1.09, 0.12, 0.36, 0.59]}, "agreement": "The functionals disagree on the sign at 300 °C, where they differ by up to 1.67 eV, or 167% of its mean size."}, "CH3CH2OH": {"reaction": "9/2 Mo(s) + CH3CH2OH(g) → 2 Mo2C(s) + 1/2 MoO2(s) + 3 H2(g)", "electronic energy, and free energy at 200, 300 and 400 °C with each gas at 1 bar, in eV": {"rev-vdW-DF2": [-1.44, -2.97, -3.15, -3.34], "r²SCAN+rVV10": [-1.17, -2.7, -2.88, -3.07], "optB88-vdW": [-1.52, -3.05, -3.23, -3.42], "RPBE": [-0.39, -1.92, -2.1, -2.29]}, "agreement": "The functionals agree on the sign at 300 °C, where they differ by up to 1.13 eV, or 40% of its mean size."}}, "decomposition_in_the_gas": {"method": "Single points in Gaussian bases in our DFT code, on PBE0-D3(BJ) structures, for the single steps that a search with the learned potential OrbMol-v2 found likeliest. Saddles have transition-state theory's rates, and bonds that break without one a ceiling, from rejoining at every collision. The rates are for 10 Pa of the vapour in 100 Pa of N2, and are forward ones alone, so less is lost where the products rejoin. Surfaces, chains and routes of several steps aren't counted, and can be far faster. Against 5 measured rates of silanes' and aluminium alkyls' eliminations at high pressure, the rates were off by a mean factor of 18.1 in ωB97M-V, 19.8 in PBE0-D3(BJ) and 86.0 in r²SCAN-D4. As free-energy barriers, in ωB97M-V, 8 differences between them of over 0.2 eV (0.68 on average) were 29% off, and 100% had the right sign. So ωB97M-V missed our pass mark (tenfold, with differences under 50% off and 85% right in sign). No transition metal's rate was checked, nor the slowing at low pressure. These rates aren't in the simulation.", "MoBr4": {"fastest_at_400_°C": "MoBr4 → MoBr3 + Br", "log10 of a ceiling on the calculated channels' forward rate per second at 200, 300 and 400 °C": {"ωB97M-V": [-12.1, -7.7, -4.7], "PBE0-D3(BJ)": [-14.4, -9.6, -6.3], "r²SCAN-D4": [-16.7, -11.4, -7.8], "ωB97M(2)": [-14.8, -9.8, -6.5], "CCSD(T)": [-13.7, -9.0, -5.8]}}, "CH3CH2OH": {"fastest_at_400_°C": "CH3CH2OH → C2H4 + H2O", "log10 of the calculated channels' forward rate per second at 200, 300 and 400 °C": {"ωB97M-V": [-16.4, -11.2, -7.5], "PBE0-D3(BJ)": [-16.1, -10.9, -7.2], "r²SCAN-D4": [-14.7, -9.7, -6.2], "ωB97M(2)": [-16.9, -11.6, -7.8], "CCSD(T)": [-17.1, -11.8, -7.9]}}}}, "simulated_growth": {"about": "Simulated every 25 °C. Growth is the metal's atoms a nm² in the last cycle, and counts from 0.15. It's unlimited, as in chemical vapour deposition, if it's over 30 or if a dose of the precursor by itself still deposits over a quarter as much after 200 to 1,900 s of it, on the shared steps, which lack any traps or routes that this cycle's add. That deposit may then still be changing, by tenfold or more. What one reactant deposits otherwise is named at about that share, and etching is a net loss of the metal. Such rates assume an endless supply of gas. Self-limited growth needn't be saturated, since the cycle may clear the residues that stop a reactant by itself. A window is where growth is self-limited, the metal's share of the deposit is within 9 at.% of the film's, the precursor doesn't go on depositing with its residues, and no foreign solid is named. One is named only if it's favoured at the end of every dose (in unlimited growth, of the precursor's), among the elements and the incomplete set of compounds, nearly all binary, that were calculated. The face also has to hold over one atom a nm² of each of its foreign elements, even if only in whole ligands, so a solid may be favoured within a window too. Of several, the one that gains most for each of its atoms is named, though another may be more stable. All four functionals put every checked deposition from a halide, a carbonyl or RuO4 too far uphill, by about half of its enthalpy's mean size, so a lack of growth, or etching, may be false even where they agree.", "doubt": "Up to 400 °C the film is etched as MoBr3 in only some functionals (375 to 400 °C in RPBE), so that may be their error. At 375 °C that gas's vapour pressure is about 1e-4 Pa in rev-vdW-DF2, 1e-6 Pa in r²SCAN+rVV10, 1e-5 Pa in optB88-vdW and 1e7 Pa in RPBE.", "rev-vdW-DF2": {"outcomes": {"50 to 125 °C": "no growth of Mo, with solid MoBr2 favoured", "150 to 325 °C": "no growth of Mo", "350 to 650 °C": "no growth of Mo, with solid C favoured"}, "°C": [100, 150, 200, 250, 300, 350, 400], "Mo in a cycle": [0, 0, 0, 0, 0, 0.016, 0.039], "Mo from the precursor alone": [0, 0, 0, 0, 0, 0.02, 0.054], "still_changing_in_the_last_cycle": "450 to 500 °C", "at_400_°C_where_the_cycles_give_no_growth": {"left_on_each_nm2": {"Br*": 5.6, "C2*": 1.4, "C*": 0.39}, "most_limiting_step": "2 Br* → Br2(g), in the dose and purge of MoBr4. Its barrier on the bare face is 5.62 eV. Made ten times faster both ways, it raises the growth a few cycles later from 0.038 to 0.15, the most of 15 tried that pile up no residue. Over the last 20 of 200 more cycles the mean growth is 0.071 with that haste, and 0.023 without."}}, "r²SCAN+rVV10": {"outcomes": {"50 to 150 °C": "no growth of Mo, with solid MoBr2 favoured", "175 to 350 °C": "no growth of Mo", "375 °C": "no growth of Mo, with solid MoBr2 favoured", "400 °C": "no growth of Mo", "425 to 650 °C": "no growth of Mo, with solid C favoured"}, "°C": [100, 150, 200, 250, 300, 350, 400], "Mo in a cycle": [0, 0, 0, 0, 0, 0, 0], "Mo from the precursor alone": [0, 0, 0, 0, 0, 0, 0], "still_changing_in_the_last_cycle": "500 °C", "at_400_°C_where_the_cycles_give_no_growth": {"left_on_each_nm2": {"Br*": 7.0, "C2*": 0.35, "C*": 0.088}, "most_limiting_step": "Br* → Br(g), in the dose and purge of CH3CH2OH. Its barrier on the bare face is 4.24 eV. Made ten times faster both ways, it raises the growth a few cycles later from 6.6e-06 to 0.0002, the most of 28 tried that pile up no residue. Over the last 20 of 200 more cycles the mean growth is 0.00047 with that haste, and 2.8e-05 without."}}, "optB88-vdW": {"outcomes": {"50 to 150 °C": "no growth of Mo, with solid MoBr2 favoured", "175 to 350 °C": "no growth of Mo", "375 to 650 °C": "no growth of Mo, with solid C favoured"}, "°C": [100, 150, 200, 250, 300, 350, 400], "Mo in a cycle": [0, 0, 0, 0, 0, 0.0067, 0], "Mo from the precursor alone": [0, 0, 0, 0, 0, 0.0088, 0.022], "still_changing_in_the_last_cycle": "475 °C", "at_400_°C_where_the_cycles_give_no_growth": {"left_on_each_nm2": {"Br*": 4.0, "C2*": 2.8, "C*": 0.67}, "most_limiting_step": "2 Br* → Br2(g), in the dose and purge of MoBr4. Its barrier on the bare face is 5.60 eV. Made ten times faster both ways, it raises the growth a few cycles later from 0.0036 to 0.049, the most of 19 tried that pile up no residue. Over the last 20 of 200 more cycles the mean growth is 0.024 with that haste, and 0.0044 without."}}, "RPBE": {"outcomes": {"50 to 350 °C": "no growth of Mo", "375 to 400 °C": "etching, with solid Mo2C favoured", "425 to 475 °C": "etching, with solid C favoured", "500 to 650 °C": "self-limited growth, with solid C favoured"}, "°C": [100, 150, 200, 250, 300, 350, 400], "Mo in a cycle": [0, 0, 0, 0, 0, -0.091, -0.91], "Mo from the precursor alone": [0, 0, 0, 0, 0, -0.1, -1.0], "still_changing_in_the_last_cycle": "375 to 525 and 575 to 650 °C", "at_350_°C_where_the_cycles_give_no_growth": {"left_on_each_nm2": {"Br*": 6.8, "C2*": 0.19, "C*": 0.16}}}, "rev-vdW-DF2, if every adsorbate crowds every other": {"50 to 125 °C": "no growth of Mo, with solid MoBr2 favoured", "150 to 425 °C": "no growth of Mo", "450 to 500 °C": "unlimited growth", "525 to 650 °C": "unlimited growth, with solid C favoured"}, "rev-vdW-DF2, if a metal atom can join or leave the film with one halogen, as at a kink": {"50 to 125 °C": "no growth of Mo, with solid MoBr2 favoured", "150 to 325 °C": "no growth of Mo", "350 to 650 °C": "no growth of Mo, with solid C favoured"}}, "one_simulated_cycle": {"about": "Cycle 100 of rev-vdW-DF2's simulation at 400 °C, on each nm². Only the largest amounts are given.", "doses": [{"dose": "MoBr4", "gases_given_off_less_taken_up": {"Br2(g)": 0.087, "MoBr4(g)": -0.057, "MoOBr3(g)": 0.014}, "left_after_its_purge": {"Br*": 5.6, "C2*": 1.4, "C*": 0.39}}, {"dose": "CH3CH2OH", "gases_given_off_less_taken_up": {"H2(g)": 0.33, "CH3CH2OH(g)": -0.3, "CH3CHO(g)": 0.28}, "left_after_its_purge": {"Br*": 5.6, "C2*": 1.4, "C*": 0.39}}], "atoms_still_piling_up_in_each_cycle": {"C": 0.028}}, "simulated_window_up_to_400_°C": {"rev-vdW-DF2": "none", "r²SCAN+rVV10": "none", "optB88-vdW": "none", "RPBE": "none", "agreement": "No functional has one.", "rev-vdW-DF2, if every adsorbate crowds every other": "none", "rev-vdW-DF2, if a metal atom can join or leave the film with one halogen, as at a kink": "none"}}